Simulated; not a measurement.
{"formula": "Y2Sc3Sb2", "space_group": "C2/m", "property": "Mössbauer parameters", "of": {"nucleus": "121Sb"}, "method": {"name": "r²SCAN+rVV10", "program": "dft", "known_error": "These runs use the DFT code's usual PAW data, as the ground state did."}, "notes": ["The parameters are for atoms at rest. Velocities are for the γ ray of 37.13 keV. The coupling is eQVzz, for the ground level's tabulated quadrupole moment Q of −543 mb (Stone, IAEA, INDC(NDS)-0833, 2021).", "The hyperfine field rests on the calculated magnetic order, leaves out its orbital and dipolar parts, and isn't given as a value. At Sb in Pd₂MnSb it was 15% too large (Phys. Rev. C 13, OSTI 7362589).", "Spin–orbit coupling is left out, which can move the gradients at and beside Sb. In our tests it moved some heavy elements' by next to nothing, and Bi's in Bi₂Se₃ by over half.", "The gradients are those of the magnetic state, whose order, uneven filling of the orbitals or slight distortion can give a site a gradient or an asymmetry that the structure's symmetry forbids.", "Where the asymmetry is near 1, the signs and Vzz's axis say little.", "The remaining notes are on the crystal's structure and ground state.", "r²SCAN+rVV10 can give a metal moments that are too large, or that the real one lacks, and can choose the wrong order."], "caution": "The crystal's structure or ground state is in some doubt; see the notes after the results.", "values": {"sites": {"Sb": {"isomer_shift_mm_per_s": 1.85, "quadrupole_coupling_mm_per_s": -3.35, "Vzz_1e21_V_per_m2": 7.64, "asymmetry": 0.95, "Vzz_axis": "at 89° to its shortest bond (to Sc)", "contact_hyperfine_field_T": null}}}, "structure": {"cell": {"a": 11.521, "b": 4.155, "c": 8.197, "beta": 111.92}, "sites": [["Y", "4i", 0.3668, 0, 0.2147], ["Sc", "2a", 0, 0, 0], ["Sc", "4i", 0.123, 0, 0.4432], ["Sb", "4i", 0.3372, 0, 0.7928]], "relaxed_in": "r²SCAN+rVV10", "starting_structure": "a calculated one from the Alexandria database"}, "ground_state": {"method": "r²SCAN+rVV10", "program": "dft", "energy_above_hull_meV_per_atom": 102, "magnetic_order": "antiferromagnetic", "kind_of_order_is_decided_in_this_method": false}, "notes_on_the_results": {"notes": ["At Sb the calculation gives a contact hyperfine field of size 2.6 T.", "By Löwdin's projections in the DFT code, Sb's valence shell holds 1.52 s and 4.02 p electrons, of which the p orbital along the axis of Vzz holds 1.33 electrons, and the two across it 1.35 each on average. These counts move charge from anions to cations, so they compare only between sites with like neighbours, and to about 0.03 electron. In our tests an imbalance of under 0.2 electron followed the gradient poorly. In a few test crystals an s electron was worth about −19 mm/s of shift, and a p electron +1.", "The isomer shift is against InSb, from the density at the nucleus by a straight line that is fitted to the measured shifts of 16 sites. How well it ranks similar crystals hasn't been tested.", "The remaining notes are on the crystal's structure and ground state.", "The magnetic order is undecided, since the lowest states are too close to rank with confidence."]}, "run_times": {"this_property": ["r²SCAN+rVV10 single point with electric field gradients (14 atoms, 576 k-points, spin-polarised): 2.5 min on 16 vCPUs (Intel Xeon).", "r²SCAN+rVV10 single point with electric field gradients on a coarser k-mesh as a check (14 atoms, 288 k-points, spin-polarised): 99 s on 16 vCPUs (Intel Xeon).", "r²SCAN+rVV10 single point, 2 runs (14 atoms, 288 k-points, spin-polarised): 53 s to 2.4 min each on 16 vCPUs (AMD EPYC).", "Together these used 2.0 vCPU-hours."]}}